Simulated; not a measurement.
{"formula": "Ag2V4O11", "space_group": "C2/m", "property": "point defect", "of": {"defect": "O vacancy", "site": ["O", "4i", 0.1782, 0, 0.0172]}, "method": {"name": "r²SCAN supercell at one k-point, searched from several starting structures in PBEsol, corrected for its size, and set against HSE06's band edges", "program": "VASP 6.6.1, with our DFT code for the band edges and the permittivity, and pydefect 0.10.1 for the correction", "known_error": "Seven anion vacancies' levels were 0.6 eV from measured ones on average; formation energies were 0.5 eV off for Schottky and Frenkel pairs, nearly all in halides, and a like calculation of neutral oxygen vacancies was 0.8 eV off."}, "notes": ["The remaining notes are on the crystal's structure and ground state.", "r²SCAN puts Cu's and Ag's filled d levels too high, so such a compound's gap is typically 0.8 to 1.5 eV too narrow, and can close."], "caution": "Some of these results are doubtful; see the notes after them.", "values": {"host_band_gap_eV": 1.9, "stable_charges": [2, 1, 0], "further_charges_may_be_stable": true, "transition_levels": [{"charges": "+2/+1", "above_valence_band_eV": 1.49, "below_conduction_band_eV": 0.41, "kind": "electron localised at the defect"}, {"charges": "+1/0", "above_valence_band_eV": null, "below_conduction_band_eV": null}], "formation_energy_with_fermi_level_at_valence_band_top_eV": {"+2": -1.5, "+1": -0.01, "0": null}, "formation_energy_with_fermi_level_in_mid_gap_eV": 0.39, "growth_for_these_energies": {"chemical_potentials_from_elements_at_0_K_eV": {"O": -1.06}, "in_equilibrium_with": ["elemental Ag", "solid AgV₃O₈ from the Materials Project", "solid AgVO₃ from the Materials Project"]}, "unpaired_electrons": {"+2": 0, "+1": 1}, "capture_of_a_carrier": {"charge_before": 1, "captures": "hole", "zero_phonon_line_eV": 1.49, "relaxation_energy_eV": 0.45, "mean_phonon_energy_meV": 78, "huang_rhys_factor": 5.8, "classical_barrier_to_nonradiative_capture_eV": 0.59, "emission_peak_if_radiative_eV": 1.03, "emission_width_at_300_K_eV": 0.46}}, "structure": {"cell": {"a": 15.271, "b": 3.542, "c": 9.449, "beta": 127.24}, "sites": [["Ag", "4i", 0.1172, 0, 0.7261], ["V", "4i", 0.1461, 0, 0.15], ["V", "4i", 0.3663, 0, 0.5776], ["O", "2a", 0, 0, 0], ["O", "4i", 0.1652, 0, 0.4092], ["O", "4i", 0.1782, 0, 0.0172], ["O", "4i", 0.3187, 0, 0.3584], ["O", "4i", 0.3465, 0, 0.7819], ["O", "4i", 0.5005, 0, 0.3119]], "relaxed_in": "r²SCAN", "starting_structure": "a measured one from the Crystallography Open Database"}, "ground_state": {"method": "r²SCAN", "program": "our DFT code", "energy_above_hull_meV_per_atom": 4, "magnetic_order": "none"}, "notes_on_the_results": {"notes": ["Charges from +2 to 0 were calculated, in a supercell of 102 atoms whose images lie 10.1 Å apart. There, at one mean-value k-point, away from Γ, VASP relaxed nine defect structures with PBEsol, and then, with r²SCAN, the best at each charge that the defect held. A relaxation stops, often at its first step in the second functional, once it is predicted to gain under 4 meV more in the first or 8 meV in the second, and that gain is counted. One that runs out of steps may have up to 50 meV left. The size correction (after Kumagai and Oba) uses a static permittivity of 10 to 51 by axis. Of three sites it is on the one that is lowest at a charge of +2, by 0.05 and 1.39 eV in PBEsol. Its other charges were started only there, and on another site its levels may differ. Of the six sites that O has, only three were calculated.", "Aligned by the mean electrostatic potential, HSE06's valence-band top lies 0.69 eV below r²SCAN's, and its conduction-band bottom 0.43 eV above r²SCAN's, whose gap is 0.78 eV with the supercell's settings. Unless it is said below, a deep level stays put while those edges move, so its depth changes by that edge's shift.", "At the level (+2/+1) the electron is localised on a single V (one with 5 O neighbours). Its energy is taken from the orbital that it fills, in the distorted cell with that orbital empty, since r²SCAN would spread it out, and moves with the conduction-band bottom from r²SCAN to HSE06. The level (+1/0) isn't given: a further electron may well be held like the one before it, but this method can't show how deeply. It isn't known whether the defect can turn negative.", "At a charge of +2, its nearest V (at first 1.60 Å away) moves about 0.4 Å outwards. At a charge of +1 the defect has the localised electron. 65% of its orbital is on one V. The V's 5 bonds to O, of 1.68 to 1.87 Å, lengthen by between 0.00 and 0.08 Å.", "By these energies the crystal can't form from O₂ at 1000 K and 1 bar (−1.10 eV for O), so, of the growths that its competing phases allow, the one that needs the least of that gas is taken, whether or not it is the best. These energies put the crystal 4 meV per atom above its competing phases of other formulas, which is within the functional's error, so it is taken as level with them, which narrows the chemical potentials' range or fixes them.", "At a charge of +1 the defect can capture a hole from the valence-band top, which frees 1.49 eV. The atoms then move, by 1.3 amu^½ Å in mass-weighted distance, and give 0.45 eV to phonons, so the emission peaks at 1.03 eV. Of that relaxation, 0.23 eV is the correction for the cell's size, mostly for the ions' polarisation beyond it. The motion and its forces are only those within the cell. By the forces that set off that motion, the phonons' mean energy is 78 meV, and so the Huang–Rhys factor is 5.8. That makes the band 0.44 eV wide at half its height in the cold, and 0.46 eV at 300 K. The two states' parabolas cross 0.59 eV up, which is the classical barrier to capture without light. Any error in HSE06's gap passes into these energies. Stiff modes rule the phonons' mean energy, so the Huang–Rhys factor is a lower bound. The hole is taken from its band's edge, though by this method it first traps itself in this crystal, by 0.36 eV, which would lower the zero-phonon line by as much. In our tests in GaN, this method's emission peaks were 0.15 to 0.9 eV too low.", "These further numbers aren't settled. A state at a charge of 0 isn't counted, since this method can't put a further, loosely held electron on the same footing as the trapped first one. If it is counted, then by r²SCAN's own states, at +2, +1 and 0, without the trapped one, the metastable (+1/0) lies 0.47 eV below the conduction-band bottom, and (+2/0) lies 0.32 eV below the conduction-band bottom. A carrier in a wide orbital is counted from its band edge there, and moves with it from r²SCAN to HSE06. The energy of so spread an electron depends on the cell. At its one k-point, the perfect crystal's lowest empty level lies 0.01 eV above the conduction-band bottom.", "These numbers aren't settled, and are only for information. With the Fermi level at the valence-band top, the formation energy came out at 1.85 eV or less at a charge of 0. A bound isn't a run's energy, but that of the next charge with a weakly bound carrier added.", "With the Fermi level less than 0.75 eV above the valence-band top its energy is below zero, so it would form until it had pushed the Fermi level back."]}, "run_times": {"this_property": ["Our DFT code, r²SCAN single point (17 atoms, 48 k-points): 9 s on 4 vCPUs (AMD EPYC).", "Our DFT code, HSE06 single point with band energies (17 atoms, 81 k-points, bands at 8 k-points): 3.9 min on 16 vCPUs (AMD EPYC).", "Our DFT code, r²SCAN single point with band energies (17 atoms, 108 k-points, bands at 4 k-points): 21 s on 4 vCPUs (AMD EPYC).", "Our DFT code, r²SCAN DFPT Γ-point phonons, permittivity and Born charges with their ground state (17 atoms, 120 k-points, further k-points of its own for the field's response): 73 s on 16 vCPUs (AMD EPYC).", "pydefect, finite-size charge corrections, 12 runs: 2 to 3 s each on 4 vCPUs (AMD EPYC), summing to 32 s.", "Its runs, timed or not, include those on the perfect crystal, and any on an element, but not those behind its hull of competing phases."]}}